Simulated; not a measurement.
{"formula": "Sc2Ag12Al7", "space_group": "P-3", "property": "plasma frequency and Fermi velocity", "method": {"name": "r²SCAN", "program": "The DFT code and BoltzTraP2 26.3.1", "known_error": "In our tests on 28 metals, its plasma frequencies missed the measured ones by 13% in the median and were mostly too high, most of all in the magnets Fe and FeSn, at 1.7 and 2.6 times the measured."}, "notes": ["BoltzTraP2 interpolated the bands from 2491 irreducible k-points. The sums over the Fermi surface are at 300 K, without spin–orbit coupling. The plasma frequency is Drude's, unscreened. All electrons are taken to have one mean free path λ, which isn't calculated. Correlations that make electrons heavier are left out."], "values": {"plasma_frequency_eV": 3.41, "rms_fermi_velocity_1e5_m_per_s": 4.67, "resistivity_times_mean_free_path_1e-16_ohm_m2": 21.0, "lowest_plasma_frequency_eV": 3.25, "highest_plasma_frequency_eV": 3.69, "resistivity_times_mean_free_path_along_best_axis_1e-16_ohm_m2": 18.0, "resistivity_times_mean_free_path_along_worst_axis_1e-16_ohm_m2": 22.9}, "structure": {"cell": {"a": 11.684, "c": 3.049}, "sites": [["Sc", "2d", "1/3", "2/3", 0.2552], ["Ag", "6g", 0.0772, 0.2452, 0.2578], ["Ag", "6g", 0.0838, 0.4633, 0.7501], ["Al", "1a", 0, 0, 0], ["Al", "6g", 0.135, 0.7112, 0.7562]], "relaxed_in": "r²SCAN", "starting_structure": "a calculated one from the Alexandria database"}, "ground_state": {"method": "r²SCAN", "program": "dft", "energy_above_hull_meV_per_atom": 59, "magnetic_order": "none"}, "notes_on_the_results": {"notes": ["The plasma frequency is 3.25 eV in the ab plane and 3.69 along c, with a root mean square of 3.41. On their own k-mesh, these sums have 0.35 states per eV and atom at the Fermi level.", "The resistivity times λ is 22.9 × 10⁻¹⁶ Ω m² in the ab plane and 18.0 along c, with a harmonic mean of 21.0."]}, "run_times": {"this_property": ["r²SCAN single point with band energies, 14 runs (21 atoms, 120 k-points): from 19 s (bands at 46 k-points) to 3.8 min (bands at 498 k-points) on 16 vCPUs, summing to 19 min.", "BoltzTraP2, band interpolation and Boltzmann transport, 5 runs (21 atoms, 10 bands): from 4 s (120 irreducible k-points) to 41 s (2,491 irreducible k-points) on 4 vCPUs (AMD EPYC), summing to 61 s.", "Together these used 5.2 vCPU-hours."]}}